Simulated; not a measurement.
{"formula": "SrMgIrO6", "space_group": "P312", "property": "magnetic ordering temperature, exchange couplings and magnons", "method": {"name": "r²SCAN linear response, with a classical Monte Carlo", "program": "The DFT code and UppASD 6.0.2"}, "notes": ["These values belong to the calculated collinear order, which may well not be the real one, and another order would have others.", "The spins are turned slightly, with all the electrons free to relax, and the energy is mapped on E = −Σ J e·e over pairs of unit vectors, so a positive J favours parallel spins.", "The Curie–Weiss temperature is much rougher than an ordering temperature, and can have the wrong sign where couplings compete.", "A coupling's neighbours are the number of such pairs that an atom of its first site has, on average.", "The values leave out spin–orbit coupling.", "The remaining notes are on the crystal's structure and ground state.", "Without a U, r²SCAN can turn an insulating oxide or halide with moments into a metal.", "The magnetic orders were compared without spin–orbit coupling, which is strong on Ir, and can change which is lowest.", "r²SCAN can give a metal moments that are too large, or that the real one lacks, and can choose the wrong order."], "caution": "Some of these results are doubtful; see the notes after them.", "structure": {"cell": {"a": 5.207, "c": 5.3}, "sites": [["Sr", "1a", 0, 0, 0], ["Mg", "1d", "1/3", "2/3", 0.5], ["Ir", "1f", "2/3", "1/3", 0.5], ["O", "6l", 0.387, 0.0261, 0.7005]], "relaxed_in": "r²SCAN", "starting_structure": "a calculated one from the Alexandria database"}, "values": {"curie_temperature_K": 81, "mean_field_temperature_K": 192, "curie_weiss_temperature_K": 192, "model_keeps_the_order": true, "magnon_bandwidth_meV": 210, "spin_wave_stiffness_meV_Å2": 134, "exchange_stiffness_pJ_per_m": 0.43, "mean_spins_with_what_they_induce_μB": {"Ir": 0.99}, "chief_couplings": [{"pair": "Ir–Ir", "distance_Å": 5.21, "neighbours": 6, "J_meV": 10.4}, {"pair": "Ir–Ir", "distance_Å": 5.3, "neighbours": 2, "J_meV": 2.8}, {"pair": "Ir–Ir", "distance_Å": 7.43, "neighbours": 6, "J_meV": -0.9}, {"pair": "Ir–Ir", "distance_Å": 7.43, "neighbours": 6, "J_meV": -0.5}, {"pair": "Ir–Ir", "distance_Å": 9.02, "neighbours": 6, "J_meV": -1.5}, {"pair": "Ir–Ir", "distance_Å": 10.41, "neighbours": 6, "J_meV": -0.7}, {"pair": "Ir–Ir", "distance_Å": 10.46, "neighbours": 12, "J_meV": 0.29}]}, "ground_state": {"method": "r²SCAN", "program": "dft", "energy_above_hull_meV_per_atom": 167, "magnetic_order": "ferromagnetic", "kind_of_order_is_decided_in_this_method": false}, "notes_on_the_results": {"notes": ["An oxide or a halide without a gap is often a false metal, whose couplings can be far from the real crystal's.", "In this calculation it is a metal.", "All of one atom's couplings add up to: Ir +49.6 meV. The model fades them out between 12 and 24 Å, and each sum is of the faded ones, though the chief couplings are given whole.", "In the model this order is stable against every small turn, so no spiral, canting or other order lies lower.", "Moments this small change their size as they turn, which the model leaves out, so the temperatures may be wrong by a factor of two or more. Couplings that oppose this order cancel 34% of those that favour it. The Monte Carlo's figure is sensitive to errors in that share.", "The magnons are from linear spin-wave theory without anisotropy. Their stiffness is the geometric mean of three principal values that run from 32 to 270 meV Å². The higher magnons would be broadened by the electrons' spin flips. The model holds these small moments at a fixed size, so its magnons may be far off.", "The response is on a k-mesh of 1,000 points, with a smearing of 0.1 eV.", "A metal's distant couplings converge slowly. In our test on 142 metals of up to 16 atoms, by the force theorem, a k-mesh 1.5 times as fine, with the couplings faded out by 36 Å, changed the mean-field temperature by a median 1%. It changed those stiffnesses and magnon speeds that we would give as values by a median 3%, and one in ten by over 14%, and it reversed the order's stability against small turns in 9 of the metals.", "The remaining notes are on the crystal's structure and ground state.", "The magnetic order is undecided, since the lowest states are too close to rank with confidence.", "The Ir ions lie on a symmetry axis and, by a rough count from the net moment, may have their d level partly filled. Uniform strains that split it led to no clearly lower state, but no run started from a Jahn–Teller distortion that alternates from ion to ion. So r²SCAN could have missed a gap that needs such a distortion, or an order of the orbitals or charges.", "Spin–orbit coupling takes the ground state's density of states at the Fermi level from 0.30 to 0.40 per eV per atom."]}, "run_times": {"this_property": ["r²SCAN single point (9 atoms, 5×5×5 k-mesh, spin-polarised, light settings): 5 s on 4 vCPUs (AMD EPYC).", "r²SCAN single point with exchange couplings (9 atoms, 10×10×10 k-mesh, spin-polarised): 20 min on 4 vCPUs (Intel Xeon).", "UppASD, classical Heisenberg Monte Carlo temperature scan with the model's ground state and spin waves (1 spin and 232 couplings per cell, supercells of some thousands of spins): 6.3 min on 2 vCPUs (Intel Xeon).", "Together these used 92 vCPU-minutes."]}}